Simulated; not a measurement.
{"step": "SiHCl2* → SiCl2* + H*", "face": "Rh(211)", "about": "Part of a network of reactions for the thermal atomic layer deposition of Rh on itself. The slab was cut from the crystal at rev-vdW-DF2's lattice (a = 3.811 Å), and is 8.4 Å thick, with its lowest 50% of atoms held. It has (111) terraces three atoms wide, between (100) steps. In rev-vdW-DF2's tests of this slab with Cl, CO and an adatom, a finer k-mesh than the energies' moved an energy of adsorption by up to 0.02 eV (1.3%), a wider cell (where the site was the same) by 0.006 eV (0.4%), and more held layers by 0.03 eV (1.7%), where the percentages are of those energies' mean size. The clean slab has no moment in rev-vdW-DF2, but r²SCAN+rVV10 has a magnetic state that is 2 meV an atom lower, which isn't used.", "method": "Plane-wave PAW DFT in our DFT code. rev-vdW-DF2 made the structures and vibrations, from starts that learned potentials proposed, and r²SCAN+rVV10, optB88-vdW and RPBE are single points on those structures. optB88-vdW is close kin to rev-vdW-DF2, so their agreement shows little, and RPBE has no dispersion, so it binds large fragments too weakly. A star marks what is adsorbed. Each fragment is alone in its cell on a clean face, where a film that grows is crowded and rough. Energies are electronic, with no zero-point energy unless they say so. The slab is Rh72, with its lowest 36 atoms held, in a cell of 1.07 nm² by 25 Å, with a dipole correction. Its k-mesh is 2×2 shifted for structures and 3×3 for energies, which are extrapolated from a Gaussian smearing of 0.2 eV. Each energy had a search for lower electronic states. rev-vdW-DF2's also tested for a magnet, and the other methods have spin only where it found one. Wavenumbers are with the slab held still, so by the reduced mass the stretch of a bond to one of its atoms is too low, by up to about half where that atom is much the lighter. Reactants and products are each at their lowest found, and apart, from runs that aren't among those timed here. Atoms count as bonded within 1.22 times the sum of their covalent radii plus 0.1 Å, and hollows of different stacking aren't told apart.", "search": "The learned potential PET-MAD began 18 scans and 40 guesses with the bonds half made, and refined the lowest, which it also tried at 24 other places. Another learned potential climbed from 32 copies of the lowest tops. DFT tried 1 of the lowest paths, and a lower one may exist. Moves between sites and conformers are taken to be faster than the step. One calculator jumped between all these structures, which is the likely cause of any warning on its trajectory's energy.", "known_errors": ["Against 15 barriers of small molecules on Ru, Rh, Ir and NiAl, derived from measurements (three are those of functionals that match molecular beams, one of them RPBE), the mean absolute error was 0.41 eV (46% of the mean size) in rev-vdW-DF2, 0.50 (55%) in r²SCAN+rVV10, 0.35 (39%) in optB88-vdW and 0.16 (18%) in RPBE. On average rev-vdW-DF2 put the 7 from the gas 0.56 eV (77%) too low, the 5 splittings on the surface 0.29 eV (31%) too low and the 3 recombinations 0.28 eV (22%) too high. In rev-vdW-DF2, 29 differences between them of over 0.2 eV (0.87 on average) were 58% off, and 86% had the right sign. So rev-vdW-DF2 missed our pass mark (0.2 eV and 25%, with differences under 50% off and 85% right in sign). RPBE met it. Trends between faces are barely tested. No measured case had a halogen, a precursor or a large ligand, or was on Mo or a silicide.", "A random 162 steps were searched again on PET-MAD alone, about three times as hard and from another seed. In rev-vdW-DF2 its top was over 0.1 eV lower (about 14% of a typical barrier) in 24, and that much higher in 11. Only 10 of the lower ones were converged saddles that lead to the products, and those were at most 0.5 eV lower.", "As a test of the program alone, VASP made r²SCAN+rVV10 single points on the same structures for 1099 steps of smaller fragments without spin. Its barriers differed from our DFT code's by a mean 0.004 eV (0.6% of their mean size), and by at most 0.03."], "outcome": "The top is a saddle that was converged on DFT's forces, with a negative curvature along its mode. DFT relaxations from its two sides gave the structures before and after it. Those could stop at 0.05 eV/Å, so either may be a shelf and no true minimum. The saddle's mode hardly changes the reacting Si–H distance, so it's mainly another motion, such as a turn, a slide or an approach to the slab.", "top_above_the_reactants_eV": {"rev-vdW-DF2": 0.29, "r²SCAN+rVV10": 0.24, "optB88-vdW": 0.31, "RPBE": 0.31, "range": "0.07 eV, 24% of their mean size (0.07 eV without RPBE)"}, "reaction_energy_eV": {"rev-vdW-DF2": -0.96, "r²SCAN+rVV10": -1.04, "optB88-vdW": -0.86, "RPBE": -0.75, "range": "0.29 eV, 32% of their mean size (0.18 eV without RPBE)", "signs": "agree"}, "rates": {"about": "By transition-state theory, at kT/h over the highest in free energy of the top and the two sides, with no tunnelling, diffusion or count of equivalent paths. Where two fragments meet, a constant is per site, and is to be multiplied by both coverages. The adsorbate's atoms vibrate harmonically on a rigid slab, with imaginary modes and those under 50 cm⁻¹ raised to that, which understates the entropy of what is loosely bound.", "°C": [200, 300, 400], "forward": {"rev-vdW-DF2_zero_point_change_to_the_top_eV": -0.04, "rev-vdW-DF2_prefactor_over_the_top_at_300_°C_per_s": "3.0e+12", "log10_rate_constant_per_s": {"rev-vdW-DF2": [9.8, 10.3, 10.6], "r²SCAN+rVV10": [10.3, 10.7, 11.0], "optB88-vdW": [9.6, 10.1, 10.5], "RPBE": [9.6, 10.1, 10.5], "range": [0.7, 0.6, 0.5], "range_without_RPBE": [0.7, 0.6, 0.5]}}, "backward": {"rev-vdW-DF2_zero_point_change_to_the_top_eV": 0.01, "rev-vdW-DF2_prefactor_over_the_top_at_300_°C_per_s": "4.4e+12", "log10_rate_constant_per_s": {"rev-vdW-DF2": [-0.9, 1.5, 3.2], "r²SCAN+rVV10": [-1.1, 1.3, 3.0], "optB88-vdW": [0.1, 2.3, 3.8], "RPBE": [1.3, 3.3, 4.7], "range": [2.4, 2.0, 1.7], "range_without_RPBE": [1.2, 1.0, 0.8]}}}, "in_rev-vdW-DF2": {"apart": {"SiHCl2*": "Cl to 1 Rh (×2); Si to 3 Rh", "SiCl2*": "Cl to 1 Rh (×2); Si to 5 Rh", "H*": "H to 2 Rh"}, "along_the_path": {"before": {"eV_against_the_top_on_the_structures_mesh": -0.3, "parting_Si2–H3_Å": 1.49, "bonded": "Cl to 1 Rh (×2); Si to 3 Rh"}, "top": {"eV_against_the_top_on_the_structures_mesh": 0.0, "parting_Si2–H3_Å": 1.55, "bonded": "Cl to 1 Rh (×2); Si to 3 Rh"}, "after": {"eV_against_the_top_on_the_structures_mesh": -0.68, "parting_Si2–H3_Å": 2.85, "bonded": "Cl to 1 Rh; Si to 3 Rh; H to 2 Rh"}}, "at_the_top": {"bonds_to_the_slab_Å": {"Cl1–Rh(s)": [2.59], "Si2–Rh(s)": [2.34, 2.34, 2.36], "Cl4–Rh(s)": [2.59]}, "own_bonds_Å": {"Cl1–Si2": 2.16, "Si2–H3": 1.55, "Si2–Cl4": 2.16}, "bader_charge_e": 0.28, "bader_charges_e": {"Cl1": -0.63, "Si2": 2.06, "H3": -0.53, "Cl4": -0.63}, "work_function_eV": {"clean": 5.15, "with_it": 5.09}, "d_band_centre_of_the_bonded_atoms_when_clean_eV": -1.69, "largest_move_of_a_slab_atom_Å": 0.19, "wavenumbers_cm-1": "278i 51 67 104 134 144 182 388 438 441 618 1841", "structure_Å": "Cl1 0.00 0.00 2.62; Si2 0.87 -1.58 1.44; H3 -0.11 -2.78 1.45; Cl4 2.60 -2.12 2.62; Rh(s) 0.50 0.30 0.10; Rh(s) 0.17 -2.44 -0.64; Rh(s) 2.79 -1.57 0.10"}}, "run_times": ["a search for a fragment's poses with the learned potential PET-MAD (76 atoms): 862 s on 16 vCPUs (AMD EPYC).", "a search for a step's saddles with the learned potential PET-MAD (76 atoms): 1,130 s on 16 vCPUs (Intel Xeon).", "rev-vdW-DF2 search for a saddle and its ends in our DFT code, with the learned potential PET-MAD choosing the steps (76 atoms): 2,660 s on 16 vCPUs (Intel Xeon).", "rev-vdW-DF2 relaxation of a slab in our DFT code (72 atoms): 34 s on 16 vCPUs (AMD EPYC).", "rev-vdW-DF2 single point on a slab in our DFT code, with a search for lower electronic states, 3 runs (72 to 76 atoms): 25 to 1,108 s each on 16 vCPUs (AMD EPYC).", "r²SCAN+rVV10 single point on a slab in our DFT code, with a search for lower electronic states, 2 runs (72 to 76 atoms): 122 to 546 s each on 16 vCPUs (AMD EPYC, Intel Xeon).", "optB88-vdW single point on a slab in our DFT code, with a search for lower electronic states, 2 runs (72 to 76 atoms): 38 to 45 s each on 16 vCPUs (AMD EPYC).", "RPBE single point on a slab in our DFT code, with a search for lower electronic states, 2 runs (72 to 76 atoms): 29 to 42 s each on 16 vCPUs (AMD EPYC, Intel Xeon).", "searches for saddles and their ends with a learned potential, and not DFT (76 atoms): 29 s on one shared H100.", "rev-vdW-DF2 force constants of an adsorbate by finite differences in our DFT code (76 atoms): 362 s on 16 vCPUs (AMD EPYC)."]}